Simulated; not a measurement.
{"formula": "LaCuSn", "space_group": "P6_3/mmc", "property": "plasma frequency and Fermi velocity", "method": {"name": "r²SCAN", "program": "The DFT code and BoltzTraP2 26.3.1", "known_error": "In our tests on 28 metals, its plasma frequencies missed the measured ones by 13% in the median and were mostly too high, most of all in the magnets Fe and FeSn, at 1.7 and 2.6 times the measured."}, "notes": ["BoltzTraP2 interpolated the bands from 135 irreducible k-points. The sums over the Fermi surface are at 300 K, without spin–orbit coupling. The plasma frequency is Drude's, unscreened. All electrons are taken to have one mean free path λ, which isn't calculated. Correlations that make electrons heavier are left out."], "caution": "The crystal's structure or ground state is in some doubt; see the notes after the results.", "values": {"plasma_frequency_eV": 2.02, "rms_fermi_velocity_1e5_m_per_s": 4.89, "resistivity_times_mean_free_path_1e-16_ohm_m2": 63.8, "lowest_plasma_frequency_eV": 1.29, "highest_plasma_frequency_eV": 2.3, "resistivity_times_mean_free_path_along_best_axis_1e-16_ohm_m2": 50.3, "resistivity_times_mean_free_path_along_worst_axis_1e-16_ohm_m2": 139}, "structure": {"cell": {"a": 4.559, "c": 8.391}, "sites": [["La", "2a", 0, 0, 0], ["Cu", "2c", "1/3", "2/3", 0.25], ["Sn", "2d", "1/3", "2/3", 0.75]], "relaxed_in": "r²SCAN", "starting_structure": "a calculated one from the Materials Project"}, "ground_state": {"method": "r²SCAN", "program": "dft", "energy_above_hull_meV_per_atom": 0, "magnetic_order": "none"}, "notes_on_the_results": {"notes": ["The plasma frequency is 2.30 eV in the ab plane and 1.29 along c, with a root mean square of 2.02.", "The resistivity times λ is 50.3 × 10⁻¹⁶ Ω m² in the ab plane and 139 along c, with a harmonic mean of 63.8.", "The remaining notes are on the crystal's structure and ground state.", "Learned potentials relaxed some other structures of this formula and put them higher, and DFT didn't calculate them, so one may still be lower."]}, "run_times": {"this_property": ["r²SCAN single point with band energies, 2 runs (6 atoms, 405 k-points): 6 s (bands at 56 k-points) and 9 s (bands at 135 k-points) on 4 vCPUs (AMD EPYC).", "r²SCAN single point with band energies (6 atoms, 405 k-points, bands at 320 k-points): 13 s on 16 vCPUs (AMD EPYC).", "BoltzTraP2, band interpolation and Boltzmann transport, 2 runs (6 atoms, 6 bands): 4 s (56 irreducible k-points) and 5 s (135 irreducible k-points) on 4 vCPUs (Intel Xeon).", "Together these used 5.1 vCPU-minutes."]}}